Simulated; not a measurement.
{"formula": "Cr2O3", "space_group": "R-3c", "property": "the optical frequencies, with the atoms that move in each", "method": {"name": "lattice dynamics at Γ, starting from the crystal as relaxed in HSEsol", "program": "our DFT code", "run_in": "HSEsol", "as_run": ["Our DFT code calculated the vibrations at Γ by perturbation theory in HSEsol, for the relaxed crystal, in its magnetic order. The force constants come from a coarser k-mesh than usual, on which soft polar vibrations come out too soft."], "in_general": "The harmonic frequencies at the zone centre of the primitive cell are calculated in the ground state's own method and magnetic order, for a metal or an insulator. They leave out the longitudinal shift, anharmonicity and the rest of the zone, so they can't show that a crystal is stable. Against 15 or more crystals' measurements, r²SCAN's and HSE06's highest frequency was typically 2 or 3% off, more if soft. Our DFT code gives the force constants, or VASP the forces on displaced atoms, from which our own scripts take them. The scripts impose the crystal's symmetry and the acoustic sum rule, and find the modes."}, "notes": ["Our DFT code calculated the vibrations at Γ by perturbation theory in HSEsol, for the relaxed crystal, in its magnetic order. The force constants come from a coarser k-mesh than usual, on which soft polar vibrations come out too soft."], "values": {"lowest_optical_vibration_at_Γ_in_cm⁻¹": 273, "highest_vibration_at_Γ_without_the_longitudinal_shift_in_cm⁻¹": 715}, "structure": {"cell": {"a": 4.905, "c": 13.489}, "sites": [["Cr", "12c", 0, 0, 0.153], ["O", "18e", 0.3059, 0, 0.25]], "relaxed_in": "HSEsol", "starting_structure": "a measured one from the Crystallography Open Database"}, "notes_on_the_results": {"notes": ["Optical vibrations at Γ in cm⁻¹, each with the element that has the largest share of its kinetic energy: 273 (96% Cr), 307 (×2, 86% Cr), 309 (92% Cr), 316 (×2, 96% Cr), 366 (×2, 62% O), 410 (×2, 70% Cr), 426 (86% O), 445 (100% Cr), 460 (×2, 94% O), 471 (96% O), 542 (×2, 99% O), 552 (82% O), 554 (×2, 78% O), 559 (92% O), 624 (×2, 94% O), 638 (×2, 92% O), 658 (100% O), 715 (100% O). In a polar crystal these are the transverse frequencies.", "Each element's frequency in cm⁻¹, if one of its atoms moved in every primitive cell, all in step, with the other atoms held, as a root mean square over sites and directions: Cr 346 and O 533. The root mean square of all the frequencies at Γ, with the three acoustic ones as zero, is 467 cm⁻¹."]}, "run_times": {"this_calculation": ["Our DFT code, HSEsol DFPT Γ-point phonons with their ground state (10 atoms, 50 k-points, spin-polarised): 20 min on 16 vCPUs (Intel Xeon)."]}}